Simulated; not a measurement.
{"formula": "C23H19N3S2", "space_group": "C2", "property": "spin–orbit splittings at the band edges", "method": {"name": "r²SCAN with spin–orbit coupling", "program": "dft", "known_error": "In our tests on 11 semiconductors with no atom heavier than tellurium, r²SCAN's split-off energies were typically 5% under the measured ones (in Carrier and Wei, arXiv:cond-mat/0403409), while its gaps are usually too narrow, and its spin splittings have had only one test against measurement (Sakano et al., arXiv:1205.3005)."}, "notes": ["The bands, and so the gap, were made self-consistent with spin–orbit coupling, with no atom moved.", "Coordinates of k are in the reciprocal axes of the conventional cell.", "The remaining notes are on the crystal's structure and ground state.", "In a crystal of molecules, the gap in r²SCAN+rVV10 was typically 35 to 45% narrower than by G₀W₀ in our tests."], "structure": {"cell": {"a": 22.947, "b": 7.492, "c": 5.464, "beta": 102.39}, "sites": [["C", "2a", 0, 0, 0], ["C", "4c", 0.03, 0.2798, 0.8576], ["C", "4c", 0.0308, 0.0938, 0.8492], ["C", "4c", 0.0643, 0.3861, 0.7116], ["C", "4c", 0.1026, 0.638, 0.4914], ["C", "4c", 0.1306, 0.4523, 0.4716], ["C", "4c", 0.1861, 0.9331, 0.1247], ["C", "4c", 0.1948, 0.4417, 0.6174], ["C", "4c", 0.2016, 0.0182, 0.3562], ["C", "4c", 0.2106, 0.3582, 0.8498], ["C", "4c", 0.2301, 0.8536, 0.0221], ["C", "4c", 0.2391, 0.522, 0.5158], ["H", "2a", 0, 0.8554, 0], ["H", "4c", 0.0553, 0.0279, 0.7264], ["H", "4c", 0.0679, 0.6663, 0.3253], ["H", "4c", 0.1302, 0.4262, 0.2739], ["H", "4c", 0.1356, 0.7447, 0.5203], ["H", "4c", 0.1398, 0.9277, 0.0263], ["H", "4c", 0.1676, 0.0805, 0.4382], ["H", "4c", 0.177, 0.2925, 0.9299], ["H", "4c", 0.2188, 0.7857, 0.8431], ["H", "4c", 0.2273, 0.5874, 0.3348], ["N", "2a", 0, 0.3715, 0], ["N", "4c", 0.0941, 0.319, 0.5624], ["S", "4c", 0.0671, 0.6203, 0.757]], "relaxed_in": "r²SCAN+rVV10", "starting_structure": "a measured one from the Crystallography Open Database"}, "values": {"r²SCAN_gap_without_the_coupling_eV": 2.66, "r²SCAN_gap_with_the_coupling_eV": 2.66, "valence_top_at": "near k = (0.21, 0.21, −0.46)", "conduction_bottom_at": "Γ", "valence_spin_splitting_meV": 1, "conduction_spin_splitting_meV": 0, "conduction_spin_splitting_coefficient_α_eV_Å": "under 0.05"}, "ground_state": {"method": "r²SCAN+rVV10", "program": "dft", "energy_above_hull_meV_per_atom": 204, "magnetic_order": "none"}, "notes_on_the_results": {"notes": ["Without the coupling, neither edge is a threefold level that lies clear of the other bands, so no split-off energy is given.", "Spins at the valence edge: the band's two branches lie within 1 meV of each other. The edge lies 0.194 Å⁻¹ from the zone-boundary point k = (0, 0, 0.5), where time reversal makes them meet, and 3.4 meV higher than the band there. That is more than the splitting, so the edge has been moved by something else, and no linear coefficient describes it.", "Spins at the conduction edge: the band's two branches lie within 1 meV of each other. Near Γ they have no splitting that is linear in k, or one with a coefficient under 0.05 eV Å."]}, "run_times": {"this_property": ["r²SCAN single point, 2 runs (47 atoms): 7 s (25 k-points) and 15 s (96 k-points) on 16 vCPUs (AMD EPYC).", "r²SCAN single point with band energies, 2 runs (47 atoms, 25 k-points): 16 s (bands at 40 k-points) and 16 s (bands at 36 k-points) on 16 vCPUs (AMD EPYC).", "r²SCAN+SOC single point with band energies (47 atoms, 25 k-points, with a search for the band edges over many further k-points): 84 s on 16 vCPUs (Intel Xeon).", "Together these used 37 vCPU-minutes."]}}